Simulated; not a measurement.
{"what": "Modifying a surface, as before an etch: H replaced by Cl, on Si(110), with one H on each top Si atom", "coverage": "3 exchanges in the cell, which is 2.4 per nm², or 1/2 for each (1×1) cell of the unreconstructed face", "series": "The coverage changes, through 1, 3, 6, 9 and 12 in the cell.", "method": "Plane-wave PAW DFT in our DFT code, with a smooth cutoff centred on 570 eV, a Γ-centred 3×3 mesh, a dipole correction, and Gaussian smearing of 0.02 eV, extrapolated to zero. Slabs and gases were relaxed in r²SCAN+rVV10. RPBE, rev-vdW-DF2 and HSE06 are single points on the r²SCAN+rVV10 structures and lattice, and of those only rev-vdW-DF2 has dispersion. The cell keeps the untreated lattice, so a modified layer can be strained. Energies have no zero-point, thermal or spin–orbit terms, and none is a barrier. Each slab's energy had a search for lower electronic states, spin-polarised ones included (a lighter one in HSE06). Each gas is the lowest of a few shapes, in each functional's own lowest spin, which needn't be the measured ground state.", "starting_surface": "H₂₄Si₆₀, over 125.4 Å². The slab was cut from the bulk crystal, with 5 atomic layers and an H-capped back. The lowest layer and its H are held.", "search": "Basin hopping with short anneals, on the learned potentials PET-MAD-XS and PET-MAD-S (1.6), which have no spin, tried 5,962 structures, with the added atoms on the surface, in its bonds and beneath it. The lowest structures on like materials and with other added elements were also tried here, first on a learned potential. The surface's own atoms could move, but none was added or lost beyond the exchange, which fixes only the net composition. A structure didn't count if a molecule had come off (but for a hydride that hydrogen bonds hold), if two like added atoms had bonded, if one lay among the held atoms, or if it stood over 6 Å above the starting top. DFT calculated 6 of them and relaxed 6, with PET-MAD-S choosing the optimiser's steps. The lowest in this cell needn't be the real surface's form, nor one that it can reach.", "known_errors": "This kind's check against measurements passed for structures, and missed for energies and levels. In r²SCAN+rVV10, 25 bond lengths of adatoms on metals, Si and Ge were off by a mean 1.3% (0.03 Å), and the commonest site was right in all 30 layers, though for I on Ni(100) the lowest structure was a rebuilt one, and not the measured overlayer. It overbound H, O, Cl and I on metals by a mean 12% of the bond to the free atom (0.41 eV in 14 cases, against a mark of 8%), and by 28% in the four with a halogen. On those 14, rev-vdW-DF2 erred by 12% and RPBE by 5%. They take the lowest calculated coverage, which can be below the measured one. In r²SCAN+rVV10, eight changes of a work function, ionisation energy or electron affinity were off by a mean 38% (0.51 eV, against a mark of 25%), and 11 of 12 measured signs were right. The largest error was 87% (2.6 eV), for O on diamond, where the search found a rebuilt layer that the real surface needn't have. No binding energy was checked on a semiconductor. Against nine measured enthalpies of reactions among main-group gases, the bare electronic energies were off by a mean 2% (0.16 eV) in r²SCAN+rVV10, 8% in RPBE, 5% in rev-vdW-DF2 and 2% in HSE06. Against four of tungsten's fluorides, which also lack spin–orbit coupling, r²SCAN+rVV10 overbound by a mean 7% (0.9 eV). Removal energies haven't been checked against measurements, and aren't etch rates. They can jump by several eV between coverages, with how well the hole heals. Of about 1,600 whose remaining atoms another calculation also reached, a fifth were over 10% lower with the rest in its lowest known form. RPBE's removal energies can be far below the others'. In one test each on Si, TiN and HfO₂, relaxing the slabs in RPBE at its own volume raised them by 1, 5 and 19% (up to 0.65 eV), which closed under a fifth of that difference. A second search, twice as hard and from another seed, ended over 0.05 eV a cell above or below the first in 3 of 78 plain overlayers, and in 33 of 76 rebuilt layers. Those 33 differed by a median 3% of the mean reaction energy (0.04 eV), and four by over 10%. On the same structures and one k-point, VASP differed from our DFT code by a mean 0.7% in both 173 reaction energies (0.01 eV) and 100 removal energies (0.03 eV).", "lowest_structure_in_r²SCAN+rVV10": "The added atoms lie on the surface, and break none of its back bonds.", "reaction_energies_eV (negative is downhill)": [{"reaction": "H(surface) + HCl(g) → Cl(surface) + H₂(g)", "mean_from_the_starting_surface": {"r²SCAN+rVV10": -0.83, "RPBE": -0.55, "rev-vdW-DF2": -0.83, "HSE06": -0.61}, "methods_on_its_sign": "they agree", "mean_from_1_to_3_in_the_cell": {"r²SCAN+rVV10": -0.83, "RPBE": -0.54, "rev-vdW-DF2": -0.83, "HSE06": -0.6}}, {"reaction": "H(surface) + 1/2 Cl₂(g) → Cl(surface) + 1/2 H₂(g)", "mean_from_the_starting_surface": {"r²SCAN+rVV10": -1.79, "RPBE": -1.45, "rev-vdW-DF2": -1.69, "HSE06": -1.59}, "methods_on_its_sign": "they agree"}], "taking_off_an_atom": {"about": "The energy to take one atom of the surface into the gas, alone or with ligands from within 5 Å. PET-MAD-S ranked up to 12 unlike atoms that have enough within that reach, mostly with only their own and the nearest others, and DFT relaxed what the easiest of those left behind. That had no further search, so each value is an upper bound on its reaction's energy in this cell. A lone atom was taken from a modified site. Bonds and moves are net changes, since a like atom can drop into the hole. Only these products were tried.", "from_this_surface": [{"leaves_as": "SiCl(g)", "its_unpaired_electrons_in_r²SCAN+rVV10": 1, "energy_eV": {"r²SCAN+rVV10": 5.72, "RPBE": 4.49, "rev-vdW-DF2": 5.22, "HSE06": 5.46}, "methods_on_the_sign": "they agree", "bonds_cut": {"Si–Si": 3}, "net_bonds_gained_by_the_rest": {"Si–Si": 2}, "its_ligands": "It had 1 of its 1 ligand already.", "atoms_tried": 5, "largest_move_of_the_rest_Å": 1.31, "doubts": ["Some of these results are doubtful; see the notes after them."], "notes_on_the_results": {"doubts": ["It has little or no gap in r²SCAN+rVV10, and the mesh was chosen for a slab with one."]}}, {"leaves_as": "SiCl₂(g)", "its_unpaired_electrons_in_r²SCAN+rVV10": 0, "energy_eV": {"r²SCAN+rVV10": 5.3, "RPBE": 3.96, "rev-vdW-DF2": 4.91, "HSE06": 4.9}, "methods_on_the_sign": "they agree", "bonds_cut": {"Si–Si": 3, "Si–H": 1, "Si–Cl": 2}, "net_bonds_gained_by_the_rest": {"Si–Si": 1, "Si–H": 1}, "its_ligands": "It had none of its 2 ligands, and took 2 from other atoms.", "atoms_tried": 3, "largest_move_of_the_rest_Å": 1.99}], "from_the_starting_surface": [{"leaves_as": "SiH(g)", "its_unpaired_electrons_in_r²SCAN+rVV10": 1, "energy_eV": {"r²SCAN+rVV10": 6.34, "RPBE": 5.36, "rev-vdW-DF2": 5.85, "HSE06": 6.21}, "methods_on_the_sign": "they agree", "bonds_cut": {"Si–Si": 3}, "net_bonds_gained_by_the_rest": {"Si–Si": 2}, "its_ligands": "It had 1 of its 1 ligand already.", "atoms_tried": 2, "largest_move_of_the_rest_Å": 1.29, "doubts": ["Some of these results are doubtful; see the notes after them."], "notes_on_the_results": {"doubts": ["It has little or no gap in r²SCAN+rVV10, and the mesh was chosen for a slab with one."]}}]}, "the_modified_layer": {"about": "All in r²SCAN+rVV10, as means over each group. For the surface's own atoms, two numbers are the values before and after the modification. Bonds are judged by distance. A back bond joins two of the starting surface's atoms, other than H and terminal groups, and counts as broken once it's 25% longer or another atom has gone into it. ICOHP (more negative for a stronger covalent bond, and not a bond energy) and the bond order ICOBI come from our DFT code's own, still provisional projection, and compare only between bonds of the same elements. Bader's charges are left out where their basins are in doubt. Löwdin's depend on the projection, and show only trends.", "added_atoms": [{"atoms": "3 Cl, bonded to 1 Si", "height_over_those_Å": 1.76, "Bader_charge_e": -0.77, "Löwdin_charge_e": -0.24, "Cl–Si": {"length_Å": 2.088, "ICOHP_eV": -6.74, "ICOBI": 0.85}}], "lowest_and_highest_added_atom_over_the_starting_top_Å": [0.52, 0.53], "mean_distance_to_the_nearest_like_added_atom_Å": {"Cl": 5.65}, "the_surface's_atoms": [{"atoms": "3 Si, bonded to 1 Cl of the added atoms", "rise_Å": -0.02, "Bader_charge_e": [0.67, 0.54], "change_of_Löwdin_charge_e": 0.23, "back_bonds_an_atom": {"before": 3.0, "kept": 3.0}, "kept_back_bonds": {"to": "Si", "length_Å": [2.346, 2.346], "ICOHP_eV": [-5.56, -5.56], "ICOBI": [0.951, 0.919]}}], "broken_back_bonds_in_the_cell": 0}, "levels_eV": {"about": "The edges are the highest filled and lowest empty levels on the mesh, from the vacuum over the top face. The whole slab's are often states of its untreated back, so the upper half's take only levels with a third or more of their weight above about the starting slab's middle, and can jump by 1 eV or more as a level crosses that share. They are a thin slab's, which may be surface states, and aren't the bulk's ionisation energy or electron affinity.", "edges": {"r²SCAN+rVV10": {"before": {"whole_slab": [-4.82, -3.59], "upper_half": [-4.82, -3.59]}, "after": {"whole_slab": [-5.29, -4.07], "upper_half": [-5.29, -4.07]}}, "HSE06": {"before": {"whole_slab": [-5.05, -3.4], "upper_half": [-5.05, -3.4]}, "after": {"whole_slab": [-5.55, -3.91], "upper_half": [-5.55, -3.91]}}}, "rise_of_the_vacuum_level_over_the_held_atoms'_potential": {"r²SCAN+rVV10": 0.47, "RPBE": 0.45, "rev-vdW-DF2": 0.46, "HSE06": 0.5}}, "other_structures": {"others_that_r²SCAN+rVV10_relaxed_to_within_0.01_to_0.2_eV_a_cell": 3, "some_with_other_sites_or_bonds (which needn't be the next lowest)": [{"r²SCAN+rVV10_energy_above_this_one_eV_a_cell": 1.05, "added_atoms": "3 Cl bonded to 1 Si. Broken bonds of the surface's own: 1. New ones: 1."}]}, "structure": {"about": "Relaxed in r²SCAN+rVV10, in Cartesian Å, and without its 48 deepest atoms.", "cell": [[11.531, 0.0, 0.0], [0.0, 10.872, 0.0], [0.0, 0.0, 30.0]], "added": ["Cl 7.69 1.07 12.62", "Cl 7.69 6.50 12.61", "Cl 1.92 8.46 12.61"], "others": ["H 5.70 8.67 12.11", "H 9.67 8.67 12.11", "H 3.90 6.28 12.10", "H 11.48 6.28 12.10", "H 9.65 3.21 12.09", "H 5.73 3.21 12.09", "H 1.92 3.21 12.09", "H 0.01 0.90 12.08", "H 3.84 0.90 12.08", "Si 1.92 4.10 10.89", "Si 3.85 5.43 10.88", "Si 11.53 5.43 10.88", "Si 5.74 9.51 10.88", "Si 9.64 9.51 10.88", "Si 5.75 4.06 10.87", "Si 9.63 4.06 10.87", "Si 7.69 10.81 10.87", "Si 11.52 0.03 10.86", "Si 3.86 0.03 10.86", "Si 7.69 5.37 10.86", "Si 1.92 9.59 10.85", "Si 7.69 6.79 8.98", "Si 7.69 1.35 8.97", "Si 3.84 6.79 8.97", "Si 0.01 6.79 8.97", "Si 1.92 8.16 8.97", "Si 5.76 8.15 8.97", "Si 9.62 8.15 8.97", "Si 1.92 2.74 8.96", "Si 5.77 2.71 8.95", "Si 9.61 2.71 8.95", "Si 0.01 1.37 8.94", "Si 3.84 1.37 8.94"]}, "run_times": ["r²SCAN+rVV10 relaxation of the starting surface in our DFT code, with other functionals' single points (84 atoms): 344 s on 16 vCPUs (AMD EPYC).", "r²SCAN+rVV10 relaxations of a gas in our DFT code, with other functionals' single points, 6 runs (2 to 3 atoms): 29 to 682 s each on 8 vCPUs (AMD EPYC).", "relaxations with the treatment undone, on the learned potential PET-MAD-S (1.6): 186 s on 16 vCPUs (AMD EPYC 9755).", "r²SCAN+rVV10 relaxations of the surfaces that products leave behind, in our DFT code, with other functionals' single points, 2 runs (81 to 82 atoms): 886 to 6,543 s each on 16 vCPUs (AMD EPYC, Intel Xeon 6975P-C).", "HSE06 single points in our DFT code, from r²SCAN+rVV10's states, 2 runs (84 atoms): 1,144 to 1,464 s each on 32 vCPUs (Intel Xeon).", "a look for atoms to remove, on the learned potential PET-MAD-S (1.6), 2 runs: 26 to 32 s each on 16 vCPUs (Intel Xeon).", "basin hopping on the learned potentials PET-MAD-XS and PET-MAD-S (1.6), 2 runs (84 atoms): 795 to 864 s each on 16 vCPUs (AMD EPYC, Intel Xeon).", "r²SCAN+rVV10 relaxations of a coverage's candidates in our DFT code, with other functionals' single points (84 atoms): 864 s on 16 vCPUs (AMD EPYC).", "relaxations with a learned potential, and not DFT, 2 runs (84 atoms): 1 s each on one shared H100."]}